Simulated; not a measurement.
{"formula": "Sc6Cu5Al", "space_group": "Cmmm", "property": "optical response and colour of a metal", "method": {"name": "r²SCAN", "program": "dft", "known_error": "In our tests on 21 metals, its reflectance near 633 nm missed the measured one by 4 percentage points in the median, but by 19 to 28 in copper, TiN and AuAl₂, and in an earlier test by 38 in VN."}, "notes": ["The spectrum is that of independent particles, without local fields or spin–orbit coupling. The free electrons' damping isn't calculated, but taken as 0.1 eV. The transitions between bands are smeared by 0.1 eV, and their lifetimes, which would smooth peaks and dips, are left out.", "A reflectance is a flat surface's at normal incidence, and the colour is that of its mirror reflection in daylight. They and ε are means over polarisations. The film is free-standing and has that mean ε, and the sunlight is AM1.5G. The sphere is far smaller than the wavelength, and a value for a range is a mean over photon energy.", "r²SCAN puts the filled d bands of Cu too high, so any transitions from them begin too low, in a true metal by some tenths of an eV.", "The lowest plasmon is taken as the first energy at which ε₁ rises through zero with an ε₂ under 2, or under 5 if that zero is sharp. The strongest peak of energy loss can lie far higher. Over 8 eV ε₁ often grazes zero, so the plasmon can be many eV wide, and another zero could have counted. Its energy hasn't been tested against measurement."], "structure": {"cell": {"a": 4.588, "b": 13.866, "c": 6.57}, "sites": [["Sc", "4k", 0, 0, 0.2375], ["Sc", "8n", 0, 0.3294, 0.2475], ["Cu", "2b", 0.5, 0, 0], ["Cu", "4i", 0, 0.1679, 0], ["Cu", "4j", 0, 0.1532, 0.5], ["Al", "2c", 0.5, 0, 0.5]], "relaxed_in": "r²SCAN", "starting_structure": "a calculated one from the Alexandria database"}, "values": {"unscreened_plasma_energy_of_free_electrons_eV": 3.65, "least_unscreened_plasma_energy_over_polarisations_eV": 3.48, "polarisation_of_plasmon_and_onset": "none, as they are those of the mean ε", "lowest_plasmon_eV": 13.18, "interband_onset_eV": null, "reflectance_percent": {"450 nm": 38, "550 nm": 41, "633 nm": 45, "650 nm": 46}, "permittivity_at_633_nm": {"ε1": -1.1, "ε2": 10}, "interband_ε2": {"0.5 eV": 74, "0.75 eV": 33, "1 eV": 16, "1.25 eV": 13, "1.5 eV": 11, "2 eV": 10, "3 eV": 9.4, "5 eV": 9.6}, "plasmonic_quality_−ε1/ε2_at_633_nm": 0.1, "colour_CIELAB": {"L*": 70, "a*": 4, "b*": 4, "C*": 5}, "sunlight_absorbed_by_an_opaque_piece_percent": 44, "daylight_through_a_10_nm_film_percent": 42, "width_of_hyperbolic_range_eV": 0.0, "absorption_of_a_small_sphere_in_water_um2_per_um3": {"400 to 700 nm": 22, "700 to 1350 nm": 9.5}, "mean_interband_ε2_from_800_to_2500_nm": 25}, "ground_state": {"method": "r²SCAN", "program": "dft", "energy_above_hull_meV_per_atom": 10, "magnetic_order": "none"}, "notes_on_the_results": {"notes": ["The free electrons' plasma energy is 3.65 eV (3.7 along a, 3.5 along b and 3.8 along c). The mean ε₁ first rises through zero at 2.22 eV, but with an ε₂ of 9.5 that is too damped to count as a plasmon. The lowest zero that is sharp, or has little loss, is the plasmon at 13.18 eV.", "Up to 8 eV, the mean ε₂ of the transitions between bands has a local peak of 9.8 at 5.4 eV. It is already over 1 at 0.3 eV, the lowest energy that is looked at, so no onset is given. A clear window, in which it stays under 1 just above the plasmon, is looked for only where the plasmon lies under 5 eV.", "The absorption of a small sphere of it in water has no strong, clear peak between 0.5 and 5 eV, but rises to 45 μm² per μm³ by 5 eV. The sphere's plasmon needs ε₁ near −3.5 and a small ε₂.", "From 5.19 eV to 5.38 eV, ε₁ is negative for one polarisation and positive for another, and that is the widest of several such stretches. But to count as hyperbolic it has to be larger in size than ε₂ in both, and no such range is 0.05 eV wide. Within that stretch it comes nearest at 5.29 eV, where ε is −0.27 + 9.9i along a, −0.63 + 9.5i along b and 0.66 + 9.6i along c."]}, "run_times": {"this_property": ["r²SCAN single point with independent-particle optics (12 atoms, 320 k-points, 80-point k-mesh for the optics, 175 bands, k·p interpolation between the k-points): 2.3 min on 4 vCPUs (AMD EPYC)."]}}